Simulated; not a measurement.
{"formula": "SiC", "space_group": "P3m1", "property": "elastic stiffness", "method": {"name": "r²SCAN, from the stresses under strains of about 1% with the atoms relaxed, at 0 K", "program": "dft", "known_error": "In our tests of r²SCAN on semiconductors and insulators without moments, the bulk modulus was typically 6% from the measured one (167 crystals), and the shear modulus 4%, mostly too high (57)."}, "notes": ["The constants are the independent ones, in Voigt's notation, with x along a and y in the plane of a and b.", "The first three moduli are a polycrystal's, as Hill's means of Reuss's and Voigt's bounds, and they give the sound speeds and the Debye temperature. The hydrostatic bulk modulus is a single crystal's, in the limit of zero pressure. The minimum conductivity is Cahill's estimate of what vibrations alone would carry in the same solid fully disordered, at high temperature, and isn't the crystal's.", "An elastically stable crystal can still have unstable vibrations.", "The remaining notes are on the crystal's structure and ground state.", "The gap in r²SCAN is typically 20 to 30% too narrow, by our tests."], "values": {"bulk_modulus_GPa": 228, "shear_modulus_GPa": 202, "young_modulus_GPa": 468, "poisson_ratio": 0.16, "elastically_stable": true, "elastic_constants_GPa": {"C11": 524, "C12": 110, "C13": 51.3, "C33": 575, "C44": 173, "C14": -4.4}, "density_g_per_cm3": 3.22, "hydrostatic_bulk_modulus_GPa": 228, "bulk_modulus_bounds_GPa": [228, 228], "shear_modulus_bounds_GPa": [200, 205], "universal_anisotropy_index": 0.12, "bulk_over_shear_modulus": 1.12, "young_moduli_along_x_y_z_GPa": [499, 499, 567], "linear_compressibilities_along_x_y_z_per_TPa": [1.46, 1.46, 1.48], "longitudinal_sound_speed_km_per_s": 12.4, "transverse_sound_speed_km_per_s": 7.93, "mean_sound_speed_km_per_s": 8.71, "debye_temperature_K": 1191, "minimum_lattice_thermal_conductivity_W_per_m_K": 3.3}, "measured": ["Measured on SiC (3-layer polytype, F-43m): Debye temperature 1110 K (calorimetric, T→0 limit from published cryogenic heat capacities).", "Measured on SiC (phase not stated): Debye temperature 1200 K (298 K).", "Measured on SiC (3C, F-43m): Debye temperature 1200 K.", "Measured on SiC (4H, P63mc): Poisson's ratio 0.14.", "Measured on SiC (phase not stated): Poisson's ratio 0.17 (dense ceramic).", "Measured on SiC (α, P63mc): Young's modulus 466 GPa (ceramic, sintered, Hexoloy).", "Measured on SiC (phase not stated): Young's modulus 420 GPa (297 K, CVD).", "Measured on SiC (phase not stated): Young's modulus 400 GPa (fiber).", "Measured on SiC (zinc-blende (B3, 3C), F-43m): bulk modulus 228 GPa (powder, 300 K, in situ synchrotron XRD).", "Measured on SiC (phase not stated): bulk modulus 220 GPa (approximate).", "Measured on SiC (phase not stated): bulk modulus 213 GPa (ceramic).", "Measured on SiC (carborundum): density 3.17 g/cm³.", "Measured on SiC (4-layer polytype, P63mc): density 3.2 g/cm³ (ceramic, sintered, mixed 4H/6H, powder with 1.69 wt% O).", "Measured on SiC (phase not stated): density 3.21 g/cm³ (pore-free).", "Measured on SiC (α, P63mc): longitudinal speed of sound 12.06 km/s (ceramic, 1% voids, 3.177 g/cm3).", "Measured on SiC (phase not stated): longitudinal speed of sound 12099 m/s (ceramic).", "Measured on SiC (phase not stated): longitudinal speed of sound 11.99 km/s (ceramic, armour-grade tile, density 3.152 g/cm3, ultrasonic).", "Measured on SiC (α, P63mc): shear modulus 177 GPa (ceramic, sintered).", "Measured on SiC (phase not stated): shear modulus 169 GPa (296 K, listed among synthetic fibers).", "Measured on SiC (alpha, P63mc): shear modulus 192 GPa (293 K).", "Measured on SiC (phase not stated): transverse speed of sound 7.52 km/s (ceramic, 293 K, sintered).", "Measured on SiC (P63mc): transverse speed of sound 7.62 km/s (ceramic, pressureless sintered Regular Hexoloy, residual porosity, density 3.152 g/cm3, ultrasonic).", "Measured on SiC (phase not stated): transverse speed of sound 7.2 km/s (ceramic, armour-grade tile, density 3.155 g/cm3, ultrasonic)."], "structure": {"cell": {"a": 3.078, "c": 98.218}, "sites": [["Si", "1a", 0, 0, 0], ["Si", "1a", 0, 0, 0.0513], ["Si", "1a", 0, 0, 0.1026], ["Si", "1a", 0, 0, 0.1539], ["Si", "1a", 0, 0, 0.2565], ["Si", "1a", 0, 0, 0.3078], ["Si", "1a", 0, 0, 0.4103], ["Si", "1a", 0, 0, 0.4616], ["Si", "1a", 0, 0, 0.5129], ["Si", "1a", 0, 0, 0.5898], ["Si", "1a", 0, 0, 0.6923], ["Si", "1a", 0, 0, 0.7437], ["Si", "1a", 0, 0, 0.8462], ["Si", "1a", 0, 0, 0.8975], ["Si", "1b", "1/3", "2/3", 0.0256], ["Si", "1b", "1/3", "2/3", 0.1282], ["Si", "1b", "1/3", "2/3", 0.1796], ["Si", "1b", "1/3", "2/3", 0.2309], ["Si", "1b", "1/3", "2/3", 0.3334], ["Si", "1b", "1/3", "2/3", 0.3847], ["Si", "1b", "1/3", "2/3", 0.4872], ["Si", "1b", "1/3", "2/3", 0.5385], ["Si", "1b", "1/3", "2/3", 0.6411], ["Si", "1b", "1/3", "2/3", 0.718], ["Si", "1b", "1/3", "2/3", 0.7949], ["Si", "1b", "1/3", "2/3", 0.8718], ["Si", "1b", "1/3", "2/3", 0.9487], ["Si", "1c", "2/3", "1/3", 0.0769], ["Si", "1c", "2/3", "1/3", 0.2052], ["Si", "1c", "2/3", "1/3", 0.2821], ["Si", "1c", "2/3", "1/3", 0.359], ["Si", "1c", "2/3", "1/3", 0.4359], ["Si", "1c", "2/3", "1/3", 0.5642], ["Si", "1c", "2/3", "1/3", 0.6154], ["Si", "1c", "2/3", "1/3", 0.6667], ["Si", "1c", "2/3", "1/3", 0.7693], ["Si", "1c", "2/3", "1/3", 0.8206], ["Si", "1c", "2/3", "1/3", 0.9231], ["Si", "1c", "2/3", "1/3", 0.9744], ["C", "1a", 0, 0, 0.0321], ["C", "1a", 0, 0, 0.0834], ["C", "1a", 0, 0, 0.1347], ["C", "1a", 0, 0, 0.2372], ["C", "1a", 0, 0, 0.2885], ["C", "1a", 0, 0, 0.391], ["C", "1a", 0, 0, 0.4423], ["C", "1a", 0, 0, 0.4936], ["C", "1a", 0, 0, 0.5705], ["C", "1a", 0, 0, 0.6731], ["C", "1a", 0, 0, 0.7244], ["C", "1a", 0, 0, 0.8269], ["C", "1a", 0, 0, 0.8782], ["C", "1a", 0, 0, 0.9808], ["C", "1b", "1/3", "2/3", 0.0064], ["C", "1b", "1/3", "2/3", 0.109], ["C", "1b", "1/3", "2/3", 0.1604], ["C", "1b", "1/3", "2/3", 0.2116], ["C", "1b", "1/3", "2/3", 0.3141], ["C", "1b", "1/3", "2/3", 0.3654], ["C", "1b", "1/3", "2/3", 0.4679], ["C", "1b", "1/3", "2/3", 0.5193], ["C", "1b", "1/3", "2/3", 0.6218], ["C", "1b", "1/3", "2/3", 0.6987], ["C", "1b", "1/3", "2/3", 0.7756], ["C", "1b", "1/3", "2/3", 0.8525], ["C", "1b", "1/3", "2/3", 0.9295], ["C", "1c", "2/3", "1/3", 0.0577], ["C", "1c", "2/3", "1/3", 0.1859], ["C", "1c", "2/3", "1/3", 0.2628], ["C", "1c", "2/3", "1/3", 0.3397], ["C", "1c", "2/3", "1/3", 0.4166], ["C", "1c", "2/3", "1/3", 0.5449], ["C", "1c", "2/3", "1/3", 0.5962], ["C", "1c", "2/3", "1/3", 0.6475], ["C", "1c", "2/3", "1/3", 0.75], ["C", "1c", "2/3", "1/3", 0.8013], ["C", "1c", "2/3", "1/3", 0.9039], ["C", "1c", "2/3", "1/3", 0.9552]], "relaxed_in": "r²SCAN", "starting_structure": "a calculated one from the Materials Project"}, "ground_state": {"method": "r²SCAN", "program": "dft", "energy_above_hull_meV_per_atom": 0, "magnetic_order": "none"}, "run_times": {"this_property": ["r²SCAN relaxation in a fixed cell for the elastic constants, 5 runs (78 atoms, 100 k-points): from 43 s (3 steps) to 2.3 min (4 steps) on 16 vCPUs (AMD EPYC), summing to 8.8 min."]}}